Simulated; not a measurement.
{"formula": "TiNbP", "space_group": "Pnma", "property": "orbital make-up of the electronic states", "method": {"name": "r²SCAN, with Löwdin's projections of the states", "program": "our DFT code", "known_error": "In our tests on 61 crystals, our DFT code and VASP agreed within 0.05 eV on a centre and 1 point on a share nine times in ten, but another choice of orbitals often changes a share by 10 to 60% of itself, and typically moves a centre by 0.1 eV, or by 0.3 for an early metal's d and 0.7 for a metal's p."}, "notes": ["Our DFT code projects the states on free atoms' orbitals, made orthogonal by Löwdin's method, and our own script averages over energy, so counts and shares are approximate.", "A shell's centre is the mean energy of the middle 80% of its filled states, over all its element's atoms, and its marks are the means around their 10% and 90% points. Its count includes its share of the bonds, so a formally empty shell has one too.", "Energies are from the Fermi level, and states are counted down to −17 eV. A shell may have gaps between its marks, so its centre is a mean and needn't be a level. Weight in a distant band can pull a mark far out, and the centre too.", "Densities of states are of both spins, and are converged to about 5%, except beside narrow peaks and in dips. Those at the Fermi level are averaged over about 0.1 eV, so beside a steep edge they take in its tail.", "The rest of the states lies in shells that aren't named, such as most elements' outer s, or in no orbital, as between the atoms. Most metals' empty p shells aren't projected on, so their neighbours' counts and shares take in part of that weight."], "values": {"filled_shells": {"Ti 3d": {"electrons_per_atom": 2.9, "centre_eV": -2.06, "lower_mark_eV": -5.4, "upper_mark_eV": -0.5}, "Nb 4d": {"electrons_per_atom": 4.5, "centre_eV": -2.78, "lower_mark_eV": -6.8, "upper_mark_eV": -1.0}, "P 3p": {"electrons_per_atom": 3.7, "centre_eV": -4.76, "lower_mark_eV": -6.2, "upper_mark_eV": -2.7}}, "states_at_the_fermi_level_per_eV_per_atom": 0.46, "mean_states_per_eV_per_atom_in_ranges_from_the_fermi_level": {"−1.5 to 0 eV": 0.57, "−0.3 to 0 eV": 0.39, "0 to 0.3 eV": 0.55, "0 to 1.5 eV": 0.79}, "shares_at_the_fermi_level_percent": {"Ti 3d": 55, "Nb 4d": 33, "P 3p": 5, "the rest": 6}, "states_at_the_fermi_level_per_eV_per_atom_of_its_element": {"Ti 3d": 0.77, "Nb 4d": 0.46, "P 3p": 0.075}}, "structure": {"cell": {"a": 6.613, "b": 3.444, "c": 8.162}, "sites": [["Ti", "4c", 0.0363, 0.25, 0.1688], ["Nb", "4c", 0.1436, 0.25, 0.5614], ["P", "4c", 0.2533, 0.25, 0.8566]], "relaxed_in": "r²SCAN", "starting_structure": "a calculated one from the Open Quantum Materials Database"}, "ground_state": {"method": "r²SCAN", "program": "our DFT code", "energy_above_hull_meV_per_atom": 40, "magnetic_order": "none"}, "notes_on_the_results": {"notes": ["Within 1.5 eV of the Fermi level the density of states, per eV and atom and averaged over about 0.1 eV, is highest (1.43) at the lower end of that range. Within 1.5 eV of the Fermi level it is lowest (0.26) at −0.50 eV.", "The remaining notes are on the crystal's structure and ground state.", "The crystal lies 40 meV per atom above another structure of this formula, one built by analogy with a form of UTiP, in space group Pnma too but with its atoms arranged differently."]}, "run_times": {"this_property": ["Our DFT code, r²SCAN single point with density of states (12 atoms, 300 k-points, 1,520-point k-mesh for the density of states): 22 s on 16 vCPUs (AMD EPYC)."]}}